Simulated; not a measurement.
{"formula": "LaAgSb2", "space_group": "P4/nmm", "property": "plasma frequency and Fermi velocity", "method": {"name": "r²SCAN+rVV10", "program": "The DFT code and BoltzTraP2 26.3.1", "known_error": "In our tests on 28 metals, its plasma frequencies missed the measured ones by 13% in the median and were mostly too high, most of all in the magnets Fe and FeSn, at 1.7 and 2.6 times the measured."}, "caution": "Some of these results are doubtful; see the notes after them.", "values": {"plasma_frequency_eV": null, "rms_fermi_velocity_1e5_m_per_s": null, "resistivity_times_mean_free_path_1e-16_ohm_m2": null}, "structure": {"origin_choice": 2, "cell": {"a": 4.389, "c": 10.974}, "sites": [["La", "2c", 0.25, 0.25, 0.2612], ["Ag", "2a", 0.75, 0.25, 0], ["Sb", "2b", 0.75, 0.25, 0.5], ["Sb", "2c", 0.25, 0.25, 0.8319]], "relaxed_in": "r²SCAN+rVV10", "starting_structure": "a calculated one from the Materials Project"}, "ground_state": {"method": "r²SCAN+rVV10", "program": "dft", "energy_above_hull_meV_per_atom": 0, "magnetic_order": "none"}, "notes_on_the_results": {"notes": ["BoltzTraP2 interpolated the bands from 1632 irreducible k-points. The sums over the Fermi surface are at 300 K, without spin–orbit coupling. The plasma frequency is Drude's, unscreened. All electrons are taken to have one mean free path λ, which isn't calculated. Correlations that make electrons heavier are left out. The figures below failed a check, so they are only a guide, and aren't given as values.", "The plasma frequency is 5.30 eV in the ab plane and 1.03 along c, with a root mean square of 4.37. The root-mean-square velocity is 9.67 × 10⁵ m/s.", "The resistivity times λ is 18.9 × 10⁻¹⁶ Ω m² in the ab plane and 374 along c, with a harmonic mean of 27.6.", "These figures fail our check of the slopes at some points, where the interpolated ones are about 9% too shallow."]}, "run_times": {"this_property": ["r²SCAN+rVV10 single point with band energies (8 atoms, 200 k-points, bands at 50 k-points): 20 s on 4 vCPUs (AMD EPYC).", "r²SCAN+rVV10 single point with band energies, 8 runs (8 atoms, 200 k-points): from 8 s (bands at 105 k-points) to 92 s (bands at 1,632 k-points) on 16 vCPUs, summing to 3.5 min.", "BoltzTraP2, band interpolation and Boltzmann transport, 5 runs (8 atoms): from 5 s (4 bands, 50 irreducible k-points) to 19 s (5 bands, 1,632 irreducible k-points) on 4 vCPUs (Intel Xeon), summing to 45 s.", "Together these used 60 vCPU-minutes."]}}